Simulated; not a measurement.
{"formula": "CuInGeS4", "space_group": "I-4", "property": "pair of antisites", "of": {"defect": "Ge and In on each other's sites", "charge": 0}, "method": {"name": "r²SCAN supercell, relaxed in a fixed cell", "program": "dft", "known_error": "It wasn't checked against measurement; in our tests larger cells changed it by up to 0.52 eV, and may change it by more where the two atoms aren't neighbours or leave their sites."}, "notes": ["Two nearby atoms of unlike elements, from among Cu, Ge and In, were exchanged in a supercell of 63 atoms that repeats every 10.1 Å, and all atoms were relaxed in the fixed cell.", "Only the neutral defect was calculated, though in a crystal with a gap a charged one may cost less.", "The remaining notes are on the crystal's structure and ground state.", "r²SCAN puts Cu's and Ag's filled d levels too high, so such a compound's gap is typically 0.6 to 1.1 eV too narrow, and can close."], "values": {"energy_to_exchange_two_nearby_atoms_eV": 0.77}, "structure": {"cell": {"a": 5.573, "c": 10.092}, "sites": [["Cu", "2a", 0, 0, 0], ["In", "2b", 0, 0, 0.5], ["Ge", "2c", 0, 0.5, 0.25], ["S", "8g", 0.2264, 0.2444, 0.1342]], "relaxed_in": "r²SCAN", "starting_structure": "a calculated one from the Materials Project"}, "ground_state": {"method": "r²SCAN", "program": "dft", "energy_above_hull_meV_per_atom": 0, "magnetic_order": "none"}, "notes_on_the_results": {"notes": ["The cheapest pair is Ge–In (3.76 Å), whose exchange takes 0.77 eV.", "The mean distance to the atoms that were nearest to each site goes from 2.23 to 2.46 Å with In on Ge's site (4 S) and from 2.49 to 2.27 Å with Ge on In's site (4 S).", "The crystal's gap in r²SCAN is 1.56 eV, and the swap leaves no level deep in it, and no free electrons or holes.", "A learned potential (PET-OMat) gave DFT its first guesses, and found no other low minimum by pushing the atoms around this pair, leaving aside any in which it goes back. Also relaxed: Cu–In (3.94 Å), 0.30 eV higher. A further pair was relaxed only with that potential, which puts Cu–Ge (3.76 Å) higher, though it can misrank them."]}, "run_times": {"this_property": ["The learned potential PET-OMat, relaxations of a supercell with an antisite pair (63 atoms, 3 defect positions): 35 s on 16 vCPUs (AMD EPYC).", "r²SCAN relaxation in a fixed cell, 3 runs (63 atoms, 4 k-points, 4 steps): 22 to 30 s each on 16 vCPUs (AMD EPYC), summing to 75 s.", "r²SCAN single point, 5 runs (63 atoms): from 21 s (4 k-points, spin-polarised) to 63 s (3×3×3 k-mesh) on 16 vCPUs (AMD EPYC), summing to 2.6 min.", "r²SCAN single point, 2 runs (7 atoms): 6 s (36 k-points) and 11 s (243 k-points) on 4 vCPUs (AMD EPYC).", "Together these used 73 vCPU-minutes.", "Its runs, timed or not, include those on the perfect crystal."]}}